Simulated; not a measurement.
{"material": "amorphous Ge₃₁Sb₂₂Se₄₇", "nominal_atomic_percent": {"Ge": 31.0, "Sb": 22.0, "Se": 47.0}, "how_its_cells_were_made": "A learned potential (a NEP) cooled 6 melts of about 100 atoms (starting temperature 1200 K) at 0.7 K/ps, under 0.3 GPa, and another, PET-MAD, annealed them. VASP, in r²SCAN+rVV10 without spin, then relaxed each glass's atoms and volume at 0 K. The melts were cooled under a load, which was chosen to bring six trial glasses near their measured densities. So fast a quench leaves more disorder than a real glass has, and the composition may really crystallise or unmix.", "cell": "Number 3 of 6. One cell's values scatter about the glass's.", "atoms_in_the_cell": {"Ge": 31, "Sb": 22, "Se": 47}, "structure": {"method": "A learned potential's quench, last relaxed in r²SCAN+rVV10 by our DFT code.", "cubic_cell_side_angstrom": 14.171, "positions_angstrom": {"Ge": [[1.54, 2.5, 0.66], [6.61, 6.46, 6.6], [6.99, 3.73, 8.36], [2.57, 10.09, 2.31], [10.12, 9.66, 14.05], [4.69, 13.65, 7.92], [7.63, 13.88, 10.06], [2.08, 3.31, 11.28], [10.11, 11.35, 3.22], [4.61, 3.15, 3.41], [4.29, 13.89, 2.0], [2.79, 12.23, 7.27], [13.61, 7.8, 1.35], [10.55, 0.5, 5.68], [0.69, 10.15, 4.12], [3.05, 10.94, 10.72], [5.25, 9.29, 7.88], [12.96, 4.31, 13.7], [4.29, 1.54, 9.19], [13.97, 4.21, 11.49], [2.53, 3.63, 6.55], [10.68, 12.14, 13.96], [4.38, 3.84, 8.19], [11.01, 11.21, 5.54], [8.17, 12.86, 3.36], [3.78, 11.74, 0.86], [4.85, 13.17, 4.32], [10.27, 4.97, 1.48], [7.5, 12.99, 0.93], [5.33, 9.36, 5.32], [9.23, 13.89, 7.75]], "Sb": [[2.0, 7.41, 10.68], [8.32, 7.85, 13.06], [0.74, 5.12, 1.12], [10.64, 4.55, 9.88], [6.71, 4.1, 0.25], [8.81, 1.48, 3.89], [0.29, 10.68, 13.52], [6.34, 8.82, 0.74], [3.87, 8.03, 3.44], [9.67, 4.05, 5.77], [11.22, 11.58, 10.04], [0.28, 1.0, 8.04], [11.98, 1.81, 13.5], [10.35, 8.05, 7.35], [0.33, 6.87, 8.09], [8.15, 9.02, 10.38], [4.38, 7.32, 13.3], [13.25, 2.2, 3.58], [10.86, 2.39, 2.0], [6.0, 11.32, 13.6], [10.74, 5.7, 13.04], [13.73, 5.05, 3.76]], "Se": [[4.37, 7.05, 7.01], [5.84, 0.36, 6.0], [3.29, 2.67, 13.19], [2.84, 9.99, 8.09], [13.05, 9.75, 2.57], [9.59, 2.82, 8.1], [9.49, 9.31, 2.17], [2.35, 12.4, 13.23], [5.97, 1.48, 10.82], [9.28, 3.66, 12.05], [1.95, 1.33, 6.11], [4.61, 4.82, 1.6], [4.54, 8.82, 11.1], [2.82, 4.59, 4.41], [6.04, 12.2, 9.18], [0.63, 12.6, 8.16], [11.44, 6.24, 3.13], [6.24, 11.28, 3.74], [1.81, 8.74, 0.39], [12.38, 13.14, 5.34], [1.49, 7.8, 4.48], [12.36, 9.46, 6.42], [12.37, 12.54, 12.28], [2.69, 1.43, 2.56], [3.54, 4.86, 10.21], [12.09, 2.38, 5.92], [0.72, 9.87, 10.99], [11.79, 5.95, 7.18], [2.76, 12.18, 4.89], [6.29, 5.72, 12.38], [8.01, 5.5, 2.04], [7.73, 6.13, 8.68], [10.61, 8.27, 9.98], [6.83, 4.22, 5.79], [9.08, 13.88, 13.52], [6.06, 0.79, 0.88], [13.55, 6.4, 10.57], [2.03, 1.14, 10.2], [11.57, 12.79, 1.91], [7.44, 8.08, 5.11], [11.18, 14.02, 9.24], [9.15, 11.51, 7.01], [12.23, 8.48, 13.5], [0.05, 0.72, 14.14], [12.57, 2.75, 10.26], [0.48, 4.35, 7.52], [8.87, 11.42, 11.19]]}}, "density": {"method": "The volume that VASP's r²SCAN+rVV10 gave after the learned potential's quench.", "known_error": "It was about 4% under the measured density in 32 chalcogenide glasses and films.", "g_per_cm3": 5.04}, "thermal_conductivity": {"method": "Calculated by the harmonic theory of Allen and Feldman, in r²SCAN+rVV10 without spin, by our plane-wave PAW DFT code. That relaxed the cell's atoms again at its volume, to 0.003 eV/Å, and found its force constants by perturbation theory, at 300 eV and Γ. They were interpolated to 4×4×4 wavevectors, with the long-ranged forces of the Born charges. A mode's diffusivity sums its couplings to the others by the heat flux, and we gave that sum's delta function a Gaussian's standard deviation of 0.38 meV, which is four spacings of the lower half of the modes. The modes have Bose–Einstein statistics, and the structure is frozen at every temperature. Anharmonicity, the long free paths of sound waves, any electrons' heat and a film's interfaces are left out.", "known_error": "It usually reads low, and it failed its check on changes. For about 35 chalcogenide glasses and films at room temperature, it gave a median of about 0.75 of the measured value, and 0.6 to 1.15 for eight in ten. Most bulk selenides read about 0.7, as did Ge₂Sb₂Te₅, the best-measured film, while one laboratory's films and two Te-rich glasses mostly read high. It followed the changes among bulk Ge–Ga–Se glasses, but among like tellurides it did worse than assuming none. Other temperatures are unchecked, and many such glasses soften or crystallise below 600 K.", "at_300_k_w_per_m_k": 0.178, "along_x_y_and_z_at_300_k_w_per_m_k": [0.189, 0.166, 0.177], "by_temperature_w_per_m_k": {"100 K": 0.161, "150 K": 0.171, "200 K": 0.174, "250 K": 0.176, "300 K": 0.178, "400 K": 0.179, "500 K": 0.179, "600 K": 0.179}}, "dielectric_response": {"method": "Perturbation theory in r²SCAN+rVV10 by our DFT code, on one shifted k-point, with the ions' part from the harmonic modes at Γ. One soft mode can dominate that part in a cell.", "known_error": "These weren't checked against measurements, and defect levels in a quenched cell's gap can inflate them. In 99 chalcogenide cells the electronic constant was a median 6% above that of a method in VASP, and the static one 9%. In this cell, the program warned that the k-points may be too few for this response.", "electronic_dielectric_constant": 13.7, "static_dielectric_constant": 31.1, "mean_born_charges_e": {"Ge": 1.78, "Sb": 1.98, "Se": -2.1}}, "run_times": ["r²SCAN+rVV10 relaxation, perturbation theory with a field and Allen–Feldman sums in our DFT code (100 atoms): 1,027 s on 16 vCPUs (AMD EPYC)."]}